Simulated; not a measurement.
{"formula": "CaEu(CN2)Cl2", "space_group": "Cm", "property": "magnetic ordering temperature, exchange couplings and magnons", "method": {"name": "r²SCAN+U (U = 5.4 eV on Eu) linear response, with a classical Monte Carlo", "program": "The DFT code and UppASD 6.0.2", "known_error": "It gave 0.5 to 2.9 times the measured one, and came within a quarter for none."}, "notes": ["These values belong to the calculated collinear order, which may well not be the real one, and another order would have others.", "The spins are turned slightly, with all the electrons free to relax, and the energy is mapped on E = −Σ J e·e over pairs of unit vectors, so a positive J favours parallel spins.", "The Curie–Weiss temperature is much rougher than an ordering temperature, and can have the wrong sign where couplings compete.", "A coupling's neighbours are the number of such pairs that an atom of its first site has, on average.", "With the same couplings, quantum spins S would have mean-field and Curie–Weiss temperatures (S + 1)/S times as large as these classical ones.", "The model leaves out the spins' dipolar energy, which matters where they order at a few kelvin.", "With a U the couplings and magnons may still be too strong. Classical spins order too low, which can hide that in the temperature.", "The remaining notes are on the crystal's structure and ground state.", "r²SCAN can make the volume of a compound of divalent Eu 5% too small.", "r²SCAN puts europium's filled 4f states too high, so the real gap may be much wider than r²SCAN's.", "r²SCAN can choose the wrong magnetic order, or give one to a crystal that really has none."], "caution": "The crystal's structure or ground state is in some doubt; see the notes after the results.", "values": {"curie_temperature_K": 4.9, "mean_field_temperature_K": 8.1, "curie_weiss_temperature_K": 8.1, "model_keeps_the_order": true, "magnon_bandwidth_meV": 0.96, "spin_wave_stiffness_meV_Å2": 1.6, "exchange_stiffness_pJ_per_m": 0.03, "mean_spins_with_what_they_induce_μB": {"Eu": 7.0}, "chief_couplings": [{"pair": "Eu–Eu", "distance_Å": 4.08, "neighbours": 2, "J_meV": 0.57}, {"pair": "Eu–Eu", "distance_Å": 5.16, "neighbours": 4, "J_meV": 0.22}, {"pair": "Eu–Eu", "distance_Å": 7.08, "neighbours": 2, "J_meV": 0.02}]}, "structure": {"cell": {"a": 9.488, "b": 4.083, "c": 7.085, "beta": 98.25}, "sites": [["Ca", "2a", 0, 0, 0], ["Eu", "2a", 0.3684, 0, 0.5429], ["C", "2a", 0.6865, 0, 0.7836], ["N", "2a", 0.5693, 0, 0.8384], ["N", "2a", 0.8038, 0, 0.7294], ["Cl", "2a", 0.059, 0, 0.4143], ["Cl", "2a", 0.3149, 0, 0.1194]], "relaxed_in": "r²SCAN", "starting_structure": "a calculated one from the Open Quantum Materials Database"}, "ground_state": {"method": "r²SCAN", "program": "dft", "energy_above_hull_meV_per_atom": 6, "magnetic_order": "ferromagnetic", "kind_of_order_is_decided_in_this_method": false}, "notes_on_the_results": {"notes": ["Europium's couplings are weak, so they can be sensitive to the PAW data, to the U, and to the orbitals on which that acts, which here are orthogonalised pseudo-atomic ones.", "In this calculation it is an insulator.", "All of one atom's couplings add up to: Eu +2.09 meV. The model fades them out between 7 and 14 Å, and each sum is of the faded ones, though the chief couplings are given whole.", "In the model this order is stable against every small turn, so no spiral, canting or other order lies lower.", "The magnons are from linear spin-wave theory without anisotropy. Their stiffness is the geometric mean of three principal values that run from 0.40 to 3.3 meV Å².", "The response is on a k-mesh of 162 points, with a smearing of 0.05 eV.", "The remaining notes are on the crystal's structure and ground state.", "The magnetic order is undecided, since the lowest states are too close to rank with confidence.", "The gap depends on the order: in r²SCAN and on the same k-points, another state, with opposed spins and no net moment, has a gap that is 0.09 eV wider."]}, "run_times": {"this_property": ["r²SCAN+U single point (7 atoms, 108 k-points, spin-polarised, light settings): 24 s on 4 vCPUs (Intel Xeon).", "r²SCAN+U single point with exchange couplings (7 atoms, 162 k-points, spin-polarised): 4.4 min on 4 vCPUs (Intel Xeon).", "UppASD, classical Heisenberg Monte Carlo temperature scan with the model's ground state and spin waves (1 spin and 39 couplings per cell, supercells of some thousands of spins): 72 s on 2 vCPUs (Intel Xeon).", "Together these used 21 vCPU-minutes."]}}